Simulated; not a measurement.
{"formula": "InVMo2O8", "space_group": "P-3m1", "property": "band gap and magnetic moments under pressure", "method": {"name": "r²SCAN+U (U = 1 eV on V and 2.7 eV on Mo), from cells of slightly less and more volume with the shape and atoms relaxed, at 0 K", "program": "dft", "known_error": "In our tests of r²SCAN on nine mostly stiff crystals without moments, the gap's dE/d ln V was on average 1.0 eV from the measured one and its dE/dP 7 meV per GPa, though a soft crystal's error per GPa can be many times that, and those tests say nothing of a magnet's slopes."}, "notes": ["The remaining notes are on the crystal's structure and ground state.", "In our tests on oxides, the gap in r²SCAN with a U missed measured ones by 0.5 eV on average, and was about as often too wide as too narrow.", "r²SCAN+U can choose the wrong magnetic order, or give one to a crystal that really has none."], "caution": "Some of these results are doubtful; see the notes after them.", "values": {"gap_slope_with_pressure_meV_per_GPa": null, "gap_slope_with_log_volume_eV": null, "least_direct_gap_slope_with_log_volume_eV": null, "log_moment_slope_with_log_volume": null, "hydrostatic_bulk_modulus_GPa": null}, "structure": {"cell": {"a": 5.702, "c": 7.234}, "sites": [["In", "1a", 0, 0, 0], ["V", "1b", 0, 0, 0.5], ["Mo", "2d", "1/3", "2/3", 0.2598], ["O", "2d", "1/3", "2/3", 0.0218], ["O", "6i", 0.162, 0.838, 0.3374]], "relaxed_in": "r²SCAN+U (U = 1 eV on V and 2.7 eV on Mo)", "starting_structure": "a calculated one from the Open Quantum Materials Database"}, "ground_state": {"method": "r²SCAN+U", "program": "dft", "energy_above_hull_meV_per_atom": 193, "band_gap_eV": 1.36, "magnetic_order": "antiferromagnetic"}, "notes_on_the_results": {"notes": ["Under pressure the cell's shape doesn't follow smoothly, so the numbers that follow may be far off, and don't count as results. With 2% less and more volume (steps of 0.02 in ln V), and the shape and atoms relaxed, in the same magnetic order, the pressure changes by +0.70 and −0.62 GPa, which is a bulk modulus of 33.0 GPa. Each 1% of volume changes a by 0.09% and c by 0.81%. The r²SCAN+U gap changes by −183 meV when squeezed and by +9 meV when stretched. Those make no single slope. The squeezed side alone gives a dE/d ln V of 9.13 eV and the stretched side 0.46, and neither counts as a result. The least direct gap changes by −130 meV when squeezed and by +9 meV when stretched. Those make no single slope. The squeezed side alone gives a dE/d ln V of 6.51 eV and the stretched side 0.45, and neither counts as a result. The integral of the spin density's size, which is 0.18 μB per atom, changes by +0.88% when squeezed and by −0.04% when stretched. Those make no single slope, as where the spin state changes. The squeezed side alone gives a d ln m/d ln V of −0.44 and the stretched side −0.02, and neither counts as a result.", "Its elastic constants didn't settle whether the structure is mechanically stable, and these results are for it with its symmetry kept.", "The remaining notes are on the crystal's structure and ground state.", "In its magnetic order, a distortion shifts atoms by up to 0.02 Å, which is averaged out in the structure that is given."]}, "run_times": {"this_property": ["r²SCAN+U relaxation in a fixed cell, 9 runs (24 atoms, 108 k-points, spin-polarised): from 49 s (3 steps) to 5.2 min (16 steps) on 16 vCPUs (AMD EPYC), summing to 21 min.", "r²SCAN+U single point with band energies, 3 runs (24 atoms, 108 k-points, spin-polarised): from 38 s to 51 s (both of those: bands at 51 k-points) on 16 vCPUs (AMD EPYC), summing to 2.2 min.", "Together these used 6.2 vCPU-hours."]}}